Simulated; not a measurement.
{"formula": "CsLaCo2Br8", "space_group": "R-3", "property": "band gap", "method": {"name": "HSE06, without phonons or spin–orbit coupling", "program": "dft", "known_error": "In our tests on 44 magnetic insulators of 3d metals, HSE06 missed the measured gap, mostly an edge of absorption, by 0.7 eV on average, and was usually too wide."}, "notes": ["HSE06's band edges were sought on its k-mesh, at points where the ground state's bands lie at or near their edges, and where its own levels pointed to a narrower gap. So a place that symmetry doesn't fix is usually taken from those bands, and is only rough.", "Excitations within a partly filled d shell can absorb light far below this gap.", "Coordinates of k are in the reciprocal axes of the conventional cell.", "The remaining notes are on the crystal's structure and ground state.", "r²SCAN+U+rVV10 can choose the wrong magnetic order, or give one to a crystal that really has none."], "caution": "The crystal's structure or ground state is in some doubt; see the notes after the results.", "values": {"band_gap_eV": 3.71, "gap_type": "indirect", "valence_top_at": "near k = (0.67, −0.36, 0.5)", "conduction_bottom_at": "zone-boundary point k = (0, 0.5, 1)", "least_direct_gap_eV": 3.74, "least_direct_gap_at": "near k = (0.67, −0.36, 0.5)", "sizes_of_the_largest_moments_within_atomic_spheres_μB": {"Co": 2.59}}, "structure": {"cell": {"a": 6.853, "c": 29.368}, "sites": [["Cs", "3a", 0, 0, 0], ["La", "3b", 0, 0, 0.5], ["Co", "6c", 0, 0, 0.2534], ["Br", "6c", 0, 0, 0.3331], ["Br", "18f", -0.0119, 0.3449, 0.442]], "relaxed_in": "r²SCAN+U+rVV10 (U = 2.3 eV on Co)", "starting_structure": "a calculated one from the Alexandria database"}, "ground_state": {"method": "r²SCAN+U+rVV10", "program": "dft", "energy_above_hull_meV_per_atom": 75, "band_gap_eV": 2.69, "magnetic_order": "antiferromagnetic", "kind_of_order_is_decided_in_this_method": false}, "notes_on_the_results": {"notes": ["The remaining notes are on the crystal's structure and ground state.", "The magnetic order is undecided, since the lowest states are too close to rank with confidence.", "The gap depends on the order: in r²SCAN+U+rVV10 and on the same k-points, another state, with a net moment of 6.0 μB per formula unit, has a gap that is 0.08 eV narrower."]}, "run_times": {"this_property": ["HSE06 single point with band energies (12 atoms, 25 k-points, bands at 5 k-points, spin-polarised): 57 s on 16 vCPUs (Intel Xeon)."]}}